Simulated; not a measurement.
{"formula": "MnF2", "space_group": "Pbcn", "property": "band gap and magnetic moments under pressure", "method": {"name": "r²SCAN+U (U = 1.7 eV on Mn), from cells of slightly less and more volume with the shape and atoms relaxed, at 0 K", "program": "dft", "known_error": "In our tests of r²SCAN on nine mostly stiff crystals without moments, the gap's dE/d ln V was on average 1.0 eV from the measured one and its dE/dP 7 meV per GPa, though a soft crystal's error per GPa can be many times that, and those tests say nothing of a magnet's slopes."}, "notes": ["The remaining notes are on the crystal's structure and ground state.", "In our tests on five chlorides and bromides, the gap in r²SCAN with a U was up to 1.5 eV too narrow. We have tested no fluoride, whose gap may be several eV too narrow.", "r²SCAN+U can choose the wrong magnetic order, or give one to a crystal that really has none."], "caution": "Some of these results are doubtful; see the notes after them.", "structure": {"cell": {"a": 4.956, "b": 5.817, "c": 5.365}, "sites": [["Mn", "4c", 0, 0.1708, 0.25], ["F", "8d", 0.2285, 0.1059, 0.5789]], "relaxed_in": "r²SCAN+U (U = 1.7 eV on Mn)", "starting_structure": "a calculated one from the Materials Project"}, "values": {"gap_slope_with_pressure_meV_per_GPa": -5.0, "gap_slope_with_log_volume_eV": 0.4, "least_direct_gap_slope_with_log_volume_eV": -0.16, "log_moment_slope_with_log_volume": 0.05, "hydrostatic_bulk_modulus_GPa": 79.5}, "measured": ["Measured on MnF2 (rutile, P42/mnm): bulk modulus 87.99 GPa (298 K, adiabatic, Hill average from single-crystal elastic constants, resonance).", "Measured on MnF2 (P42/mnm): bulk modulus 86 GPa.", "Measured on MnF2 (rutile, P42/mnm): bulk modulus 89.81 GPa (298 K, adiabatic, Hill average from single-crystal elastic constants, ultrasonic pulse)."], "ground_state": {"method": "r²SCAN+U", "program": "dft", "energy_above_hull_meV_per_atom": 0, "band_gap_eV": 3.71, "magnetic_order": "antiferromagnetic"}, "notes_on_the_results": {"notes": ["With 2% less and more volume (steps of 0.02 in ln V), and the shape and atoms relaxed, in the same magnetic order, the pressure changes by +1.61 and −1.58 GPa, which is a bulk modulus of 79.5 GPa. Each 1% of volume changes a by 0.12%, b by 0.51% and c by 0.37%.", "The r²SCAN+U gap changes by −6 meV when squeezed and by +10 meV when stretched, so dE/d ln V is 0.40 eV and dE/dP is −5.0 meV per GPa.", "The least direct gap changes by +4 meV when squeezed and by −2 meV when stretched, so its dE/d ln V is −0.16 eV and its dE/dP is 2.1 meV per GPa.", "The integral of the spin density's size, which is 1.62 μB per atom, changes by −0.09% when squeezed and by +0.10% when stretched, so d ln m/d ln V is 0.05.", "A slope of under 1 eV in the volume is within the method's error, so even its sign is unsure.", "The remaining notes are on the crystal's structure and ground state.", "The crystal's relaxation began in space group P-42m with 12 atoms in the primitive cell, and didn't keep that symmetry.", "The pattern of the opposed spins is in doubt, since the order that was lowest in rougher runs seems to lack a change of structure by which the ground state gained. In rougher runs, whose k-points may differ, another magnetic order has nearly the lowest one's energy, and a gap in r²SCAN+U that is about 0.4 eV wider.", "Against the structure on which the magnetic orders were first compared, the lowest one's relaxation strains the crystal by up to 4.2% and shifts atoms by up to 0.80 Å."]}, "run_times": {"this_property": ["r²SCAN+U relaxation in a fixed cell, 9 runs (24 atoms, 128 k-points, spin-polarised): from 20 s (1 step) to 70 s (4 steps) on 16 vCPUs (AMD EPYC), summing to 7.2 min.", "r²SCAN+U single point, 3 runs (12 atoms, spin-polarised): from 11 s to 13 s (both of those: 240 k-points) on 16 vCPUs (AMD EPYC), summing to 36 s.", "r²SCAN+U single point with band energies, 3 runs (12 atoms, spin-polarised): from 12 s to 14 s (both of those: 240 k-points, bands at 67 k-points) on 16 vCPUs (AMD EPYC), summing to 39 s.", "Together these used 2.3 vCPU-hours."]}}